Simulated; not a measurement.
{"formula": "NbMoMn4", "space_group": "F-43m", "property": "optical response and colour of a metal", "method": {"name": "r²SCAN", "program": "dft", "known_error": "In our tests on 21 metals, its reflectance near 633 nm missed the measured one by 4 percentage points in the median, but by 19 to 28 in copper, TiN and AuAl₂, and in an earlier test by 38 in VN."}, "notes": ["The spectrum is that of independent particles, without local fields or spin–orbit coupling. The free electrons' damping isn't calculated, but taken as 0.1 eV. The transitions between bands are smeared by 0.1 eV, and their lifetimes, which would smooth peaks and dips, are left out.", "A reflectance is a flat surface's at normal incidence, and the colour is that of its mirror reflection in daylight. They and ε are means over polarisations. The film is free-standing and has that mean ε, and the sunlight is AM1.5G. The sphere is far smaller than the wavelength, and a value for a range is a mean over photon energy.", "These are the figures of the magnetic order that is given, and can change much with that order. The plasma energy and colour can be far off if the moments are false. Its magnetic order, with its orbitals, has less symmetry than the structure, and so adds to any difference between polarisations. Domains, or warmth, would average that part out.", "The lowest plasmon is taken as the first energy at which ε₁ rises through zero with an ε₂ under 2, or under 5 if that zero is sharp. The strongest peak of energy loss can lie far higher. Over 8 eV ε₁ often grazes zero, so the plasmon can be many eV wide, and another zero could have counted. Its energy hasn't been tested against measurement.", "The remaining notes are on the crystal's structure and ground state.", "r²SCAN can give a metal moments that are too large, or that the real one lacks, and can choose the wrong order."], "caution": "The crystal's structure or ground state is in some doubt; see the notes after the results.", "values": {"unscreened_plasma_energy_of_free_electrons_eV": 1.7, "polarisation_of_plasmon_and_onset": "in the direction in which the crystal conducts best", "lowest_plasmon_eV": 9.44, "interband_onset_eV": null, "reflectance_percent": {"450 nm": 56, "550 nm": 57, "633 nm": 58, "650 nm": 59}, "permittivity_at_633_nm": {"ε1": 3.2, "ε2": 29}, "interband_ε2": {"0.5 eV": 78, "0.75 eV": 52, "1 eV": 42, "1.25 eV": 42, "1.5 eV": 39, "2 eV": 29, "3 eV": 24, "5 eV": 11}, "colour_CIELAB": {"L*": 80, "a*": 0, "b*": 1, "C*": 1}, "sunlight_absorbed_by_an_opaque_piece_percent": 40, "daylight_through_a_10_nm_film_percent": 16, "width_of_hyperbolic_range_eV": null, "absorption_of_a_small_sphere_in_water_um2_per_um3": {"400 to 700 nm": 9.8, "700 to 1350 nm": 3.3}, "mean_interband_ε2_from_800_to_2500_nm": 47}, "structure": {"cell": {"a": 6.993}, "sites": [["Nb", "4a", 0, 0, 0], ["Mo", "4c", 0.25, 0.25, 0.25], ["Mn", "16e", 0.6249, 0.6249, 0.6249]], "relaxed_in": "r²SCAN", "starting_structure": "a calculated one from the Alexandria database"}, "ground_state": {"method": "r²SCAN", "program": "dft", "energy_above_hull_meV_per_atom": 101, "magnetic_order": "antiferromagnetic"}, "notes_on_the_results": {"notes": ["The free electrons' plasma energy is 1.70 eV (1.8 along b, 1.7 along c and 1.6 along a). The plasmon is given for light polarised in the direction in which the crystal conducts best. With the transitions between bands, the lowest plasmon lies at 9.44 eV, where that polarisation's ε₁ rises through zero and ε₂, with the free electrons' part, is 1.4.", "For light polarised in the direction in which the crystal conducts best, the ε₂ of the transitions between bands is already over 1 at 0.3 eV, the lowest energy that is looked at, so no onset is given. A clear window, in which it stays under 1 just above the plasmon, is looked for only where the plasmon lies under 5 eV.", "At 633 nm, depending on the polarisation, the reflectance runs from 56 to 62%, a contrast of 6 points.", "The absorption of a small sphere of it in water has no strong, clear peak between 0.5 and 5 eV, but rises to 45 μm² per μm³ by 5 eV. The sphere's plasmon needs ε₁ near −3.5 and a small ε₂.", "From 1.98 eV to 2.73 eV, ε₁ is negative for one polarisation and positive for another, and that is the widest of several such stretches. But to count as hyperbolic it has to be larger in size than ε₂ in both, and no such range is 0.05 eV wide. Within that stretch it comes nearest at 2.40 eV, where ε is −2.2 + 25i along c and 4.2 + 26i along b.", "The order of its spins splits polarisations that the structure makes alike, so its contrast between polarisations and any hyperbolic range may owe something to that order, and aren't given as values.", "The remaining notes are on the crystal's structure and ground state.", "In its magnetic order, a distortion strains the crystal by up to 0.4% and shifts atoms by up to 0.06 Å, which is averaged out in the structure that is given."]}, "run_times": {"this_property": ["r²SCAN single point with independent-particle optics (12 atoms, 500 k-points, 202 bands, k·p interpolation between the k-points, spin-polarised): 2.9 min on 16 vCPUs (AMD EPYC)."]}}